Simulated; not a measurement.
{"compound": "Ti(C14H24N)(C7H7)", "formula": "C21H31NTi", "g_per_mol": 345.4, "ligands_with_charges_guessed_from_their_bond_lengths": {"C14H24N": "Cc1c(C(C)(C)C)[n-]c(C(C)(C)C)c1C, bound by 4 C and 1 N in the start", "C7H7": "C1=CC=C[CH-]C=C1, bound by 7 C in the start"}, "crystal": "This packing is hypothetical. The start is the measured structure of Zr(C14H24N)(C7H7) (at 100 K, Kreye et al., 2013, doi:10.1039/c2dt32433d; COD 7022360), with its Zr replaced by Ti. A real crystal of the compound, if there is one, may pack or join in another way, which would probably make it less volatile. As it's used here, it's in P2_12_12_1 and is made of molecules, with 4 C21H31NTi in a primitive cell.", "method": "Plane-wave PAW DFT in VASP 6.6.1, at 520 eV, without spin–orbit coupling. rev-vdW-DF2 relaxed the crystal, with its cell and in its starting symmetry unless a mode at Γ proved clearly unstable, and the free molecule. r²SCAN-D4, r²SCAN+rVV10 and, in all but the dearest crystals, PBE0-D4 are single points on those structures. The compound is taken to stay this crystal and to evaporate whole: melting, other crystal forms, the loss of a ligand and decomposition weren't calculated, so a value doesn't show that it can be sublimed. Each molecule is in a cube that keeps it over 9 Å from its images, with a dipole correction. The crystal's k-mesh is 2×2×2 for its energies, in a primitive cell of 9.5×14.0×13.8 Å, and repeats over at least 10.5 Å for its relaxation. PBE0's exact exchange is cut off at 7 Å in both phases. No larger or smaller molecule was tried in the vapour. Its vibrations weren't calculated, so it has no vapour pressure, and the crystal's stability is untested.", "known_errors": ["In a check against measurements, rev-vdW-DF2 met our marks for enthalpies and temperatures, but missed our mark for changes between like compounds. They're mostly halides, carbonyls, cyclopentadienyls and β-diketonates, with no amide or alkoxide. Some vibrations, single points and gases' shapes were redone after its first scores.", "On 69 measured crystals the enthalpy's mean error was 13% in rev-vdW-DF2, 13% in r²SCAN-D4, 19% in r²SCAN+rVV10 and 11% in PBE0-D4, with biases of +8%, +3%, +17% and +3%. Part of that is the measurements', as two of one compound differ by 13% on average, in the 39 that have several. In rev-vdW-DF2 the change between 92 like pairs was off by 14 kJ/mol (81% of its mean size), with the right sign in 40 of the 53 changes of 10 kJ/mol or more.", "On 29, the kelvins at which a measured pressure is reached were off by 8%, 12%, 8% and 12%, in that order of methods, and the pressures by a mean 1.0, 1.6, 1.0 and 1.7 powers of ten. For the 16 metal-organics, hypothetical packings included, log10 of the calculated pressure over the measured one averaged +1.2, +1.9, +0.1 and +2.4, and 9 M(acac)3's entropies of sublimation were 12 to 20% too high, which r²SCAN+rVV10's high enthalpies offset.", "Hypothetical packings were off by 24% in 25 enthalpies and 15% in 6 temperatures, in rev-vdW-DF2. The worst temperature, ZrBr4's, was off by -44%.", "A second DFT program, our DFT code, repeated 44 early crystals' static energies on the same structures. It differed by a mean 1.5% in r²SCAN+rVV10, but was always lower in rev-vdW-DF2: by 4 to 7% for compounds with carbon, and by up to 18% for halides.", "In small crystals, 680 eV (six tested) or finer grids (five) moved the static energies by 0.6% at most. Another 3 Å on the least vacuum and the mesh's least repeat (eleven) moved them by up to 0.3%, or 2% in SbI3. A larger cell for the vibrations moved six crystals' entropies by up to 1.6%, and their lowest optical modes by up to 7%, but in 39 whose first cell had forces of over 0.04 eV/Å it moved the entropy by up to 6%, and in 17 of those a low mode by 10 to 58%. ", "For a random 30 early molecules of over 35 atoms, a longer search of the gas's shapes, from another seed, gained at most 0.6 kJ/mol (0.3% of the static energy). "], "spin": {"net_unpaired_electrons": "0", "about": "The lowest that was found in r²SCAN, for the molecule relaxed in each of its lower spins. It's held in both phases, with the crystal's molecules parallel.", "others_in_kJ_per_mol_above_it": {"2": 104}}, "sublimation": [{"change": "Ti(C14H24N)(C7H7), crystal → Ti(C14H24N)(C7H7), gas", "static_energy_kJ_per_mol": {"rev-vdW-DF2": 125.2, "r²SCAN-D4": 107.7, "r²SCAN+rVV10": 129.4, "PBE0-D4": 99.9, "range": "29.5 kJ/mol, 26% of their mean size"}, "enthalpy_at_298_K_kJ_per_mol_guessed_as_2RT_less": {"rev-vdW-DF2": 120.2, "r²SCAN-D4": 102.7, "r²SCAN+rVV10": 124.4, "PBE0-D4": 94.9, "range": "29.5 kJ/mol, 27% of their mean size"}}], "parts_of_the_first_static_energy_kJ_per_mol": {"parting_the_rigid_molecules_in_rev-vdW-DF2": 129.0, "their_relaxing_in_the_gas_in_rev-vdW-DF2": -3.8, "the_D4_term_of_r²SCAN-D4": 75.4, "the_D4_term_of_PBE0-D4": 118.2}, "in_rev-vdW-DF2": {"mean_bonds_Å": {"relaxed_crystal": {"Ti–N": 2.188, "Ti–C": 2.268}, "gas": {"Ti–N": 2.189, "Ti–C": 2.263}}, "crystal": {"density_g_per_cm3": 1.258, "short_contacts_between_molecules_Å": {"H···H": 2.17, "C···H": 2.82, "C···C": 3.49}, "space_group": "P2_12_12_1", "hall_symbol": "P 2ac 2ab", "cell_Å_and_degrees": [9.477, 13.779, 13.958, 90.0, 90.0, 90.0], "fractional_sites": "Ti 0.3138 0.9038 0.1883; N 0.3640 0.0323 0.1027; C 0.6843 0.0817 0.0524; C 0.7239 0.9108 0.1090; C 0.5563 0.9440 0.9747; C 0.1970 0.2318 0.1415; C 0.0832 0.0898 0.0612; C 0.0376 0.1210 0.2346; C 0.6101 0.9958 0.3104; C 0.3156 0.0899 0.3633; C 0.6133 0.9824 0.0704; C 0.1496 0.1253 0.1552; C 0.1031 0.8527 0.2352; C 0.1995 0.8438 0.3133; C 0.1222 0.8240 0.1378; C 0.3392 0.8050 0.3127; C 0.2431 0.7813 0.0941; C 0.4178 0.7672 0.2341; C 0.3751 0.7567 0.1363; C 0.4929 0.0024 0.1396; C 0.2827 0.0678 0.1777; C 0.4928 0.0150 0.2410; C 0.3586 0.0571 0.2652; H 0.7300 0.1116 0.1186; H 0.6060 0.1341 0.0254; H 0.7689 0.0746 0.9986; H 0.6748 0.8416 0.1305; H 0.7821 0.9404 0.1707; H 0.8013 0.8952 0.0520; H 0.4989 0.8751 0.9841; H 0.6443 0.9308 0.9248; H 0.4835 0.9967 0.9422; H 0.2771 0.2374 0.0844; H 0.2421 0.2612 0.2083; H 0.1059 0.2774 0.1219; H 0.0388 0.0164 0.0700; H 0.1620 0.0870 0.0035; H 0.9969 0.1392 0.0405; H 0.0715 0.1577 0.3006; H 0.0103 0.0455 0.2522; H 0.9413 0.1585 0.2102; H 0.6958 0.0493 0.3008; H 0.6554 0.9228 0.3021; H 0.5731 0.0022 0.3849; H 0.2162 0.0574 0.3878; H 0.3011 0.1695 0.3643; H 0.3964 0.0721 0.4170; H 0.0051 0.8914 0.2507; H 0.1675 0.8792 0.3800; H 0.0385 0.8462 0.0886; H 0.3992 0.8151 0.3787; H 0.2397 0.7768 0.0160; H 0.5283 0.7510 0.2492; H 0.4577 0.7342 0.0865"}, "gas": {"Ti(C14H24N)(C7H7)": {"search": "The learned potential OrbMol-v2 relaxed 24 shaken starts, with any groups turned, and no other isomer tried. DFT relaxed the shape that it has in the crystal's start, and the potential's lowest. They ended within 0.3 kJ/mol. One ring was then turned halfway to its next atom and it was relaxed again, which gained under 0.3 kJ/mol, if anything.", "ligand_atoms_at_bonding_distance": "Ti has 11 C and 1 N", "dipole_D": 2.75, "structure_Å": "Ti -0.758 -0.318 0.420; N 1.383 -0.148 -0.003; C 3.019 2.421 0.841; C 0.922 2.996 2.092; C 2.105 0.845 2.562; C 2.616 -1.276 -2.686; C 1.706 -2.817 -0.932; C 0.344 -2.303 -2.963; C -0.567 2.970 -0.764; C -0.814 0.702 -2.928; C 1.723 1.848 1.461; C 1.334 -1.721 -1.944; C -1.941 -2.183 0.180; C -2.649 -1.094 -0.416; C -1.301 -2.230 1.452; C -2.890 0.207 0.113; C -1.189 -1.203 2.432; C -2.447 0.758 1.351; C -1.689 0.130 2.387; C 0.992 1.141 0.327; C 0.815 -0.483 -1.223; C 0.097 1.628 -0.671; C -0.017 0.589 -1.662; H 2.789 3.138 0.037; H 3.633 1.612 0.417; H 3.611 2.945 1.610; H -0.067 2.655 2.436; H 0.782 3.837 1.398; H 1.471 3.381 2.966; H 1.208 0.450 3.062; H 2.729 1.349 3.318; H 2.664 -0.004 2.147; H 3.360 -0.892 -1.972; H 2.394 -0.480 -3.415; H 3.058 -2.127 -3.229; H 0.810 -3.195 -0.415; H 2.399 -2.434 -0.171; H 2.183 -3.658 -1.459; H 0.185 -1.632 -3.819; H -0.631 -2.518 -2.499; H 0.748 -3.249 -3.359; H 0.146 3.738 -1.112; H -0.969 3.303 0.200; H -1.400 2.954 -1.480; H -1.353 -0.223 -3.164; H -0.160 0.935 -3.786; H -1.558 1.509 -2.859; H -1.794 -3.056 -0.457; H -2.948 -1.242 -1.456; H -0.696 -3.119 1.639; H -3.334 0.921 -0.585; H -0.510 -1.421 3.258; H -2.613 1.830 1.475; H -1.375 0.781 3.204"}}}, "run_times": ["r²SCAN single point on a molecule, to choose its spin, in VASP, 4 runs (54 atoms): 87 to 319 s each on 16 vCPUs (AMD EPYC).", "rev-vdW-DF2 relaxation of a molecule in VASP, 4 runs (54 atoms): 1,066 to 3,347 s each on 16 vCPUs (AMD EPYC).", "rev-vdW-DF2 relaxation of a crystal and its cell in VASP (216 atoms): 1,629 s on 32 vCPUs (AMD EPYC).", "single points on a crystal, up to r²SCAN+rVV10, in VASP (216 atoms): 505 s on 32 vCPUs (AMD EPYC).", "single points on a crystal, up to PBE0, in VASP (216 atoms): 4,347 s on 32 vCPUs (AMD EPYC).", "rev-vdW-DF2 single point on a molecule in its crystal's shape, in VASP (54 atoms): 169 s on 16 vCPUs (AMD EPYC).", "a search of a molecule's shapes, with the learned potential OrbMol-v2 (54 atoms): 217 s on 8 vCPUs (AMD EPYC).", "single points on a molecule, up to r²SCAN+rVV10, in VASP (54 atoms): 286 s on 16 vCPUs (Intel Xeon).", "single points on a molecule, up to PBE0, in VASP (54 atoms): 948 s on 16 vCPUs (AMD EPYC)."]}